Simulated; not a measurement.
{"formula": "TlMn2SbCl8", "space_group": "C2/m", "property": "electric field gradients and quadrupole couplings", "method": {"name": "r²SCAN+U+rVV10 (U = 1.7 eV on Mn)", "program": "dft", "known_error": "In our tests on 74 crystals, none a known magnet or with a U, 83 quadrupole couplings lay typically 10% from the measured ones, but small ones can be far off, and in four salts with nearly degenerate d orbitals Fe's Mössbauer splittings were mostly 1.6 to 3 times too large."}, "notes": ["The gradients are for atoms at rest. Vzz is the tensor's principal value of largest size. A coupling is the size of eQVzz/h, for the isotope's tabulated quadrupole moment Q (Stone, IAEA, INDC(NDS)-0833, 2021). A site's number counts its element's sites in the structure's order.", "Spin–orbit coupling is left out, which can move the gradients at and beside Tl and Sb. In our tests it moved some heavy elements' by next to nothing, and Bi's in Bi₂Se₃ by over half.", "We haven't compared a gradient at Tl with measurement, so the known error doesn't cover it.", "The gradients are those of the magnetic state, whose order, uneven filling of the orbitals or slight distortion can give a site a gradient or an asymmetry that the structure's symmetry forbids. Where it makes a site's atoms differ, the largest is given. An NQR line leaves out the hyperfine field of that order, which would split it.", "The remaining notes are on the crystal's structure and ground state.", "In our tests on five chlorides and bromides, the gap in r²SCAN with a U was up to 1.5 eV too narrow.", "With spin–orbit coupling a gap in r²SCAN+U+rVV10 is usually too narrow, so it needn't be nearer the real one than the gap without.", "r²SCAN+U+rVV10 can choose the wrong magnetic order, or give one to a crystal that really has none."], "caution": "The crystal's structure or ground state is in some doubt; see the notes after the results.", "values": {"sites": {"Tl": {"Vzz_1e21_V_per_m2": -13.3, "asymmetry": 0.7}, "Mn": {"Vzz_1e21_V_per_m2": 3.81, "asymmetry": 0.49, "isotope": "55Mn", "quadrupole_coupling_size_MHz": 30.4, "highest_NQR_line_MHz": 8.73}, "Sb": {"Vzz_1e21_V_per_m2": -0.74, "asymmetry": 0.63, "isotope": "121Sb", "quadrupole_coupling_size_MHz": 9.69, "highest_NQR_line_MHz": 2.73}, "Cl1": {"Vzz_1e21_V_per_m2": 7.71, "asymmetry": 0.04, "Vzz_axis": "towards a neighbouring Mn", "isotope": "35Cl", "quadrupole_coupling_size_MHz": 15.2, "highest_NQR_line_MHz": 7.61}, "Cl2": {"Vzz_1e21_V_per_m2": 11.7, "asymmetry": 0.68, "Vzz_axis": "at 49° to its shortest bond (to Mn)", "isotope": "35Cl", "quadrupole_coupling_size_MHz": 23.2, "highest_NQR_line_MHz": 12.4}, "Cl3": {"Vzz_1e21_V_per_m2": 11.9, "asymmetry": 0.66, "Vzz_axis": "towards a neighbouring Sb", "isotope": "35Cl", "quadrupole_coupling_size_MHz": 23.5, "highest_NQR_line_MHz": 12.6}}}, "structure": {"cell": {"a": 13.771, "b": 7.022, "c": 7.235, "beta": 106}, "sites": [["Tl", "2a", 0, 0, 0], ["Mn", "4i", 0.2148, 0, 0.6527], ["Sb", "2d", 0, 0.5, 0.5], ["Cl", "4i", 0.188, 0, 0.3269], ["Cl", "4i", 0.3961, 0, 0.7691], ["Cl", "8j", 0.1121, 0.246, 0.7441]], "relaxed_in": "r²SCAN+U+rVV10 (U = 1.7 eV on Mn)", "starting_structure": "a calculated one from the Alexandria database"}, "ground_state": {"method": "r²SCAN+U+rVV10", "program": "dft", "energy_above_hull_meV_per_atom": 136, "magnetic_order": "antiferromagnetic"}, "notes_on_the_results": {"notes": ["By Löwdin's projections, Cl1's p orbital along the axis of Vzz holds 1.78 electrons, and the two across it 1.92 each on average; Cl2's p orbital along the axis of Vzz holds 1.70 electrons, and the two across it 1.90 each on average; Cl3's p orbital along the axis of Vzz holds 1.70 electrons, and the two across it 1.90 each on average. These counts move charge from anions to cations, so they compare only between sites with like neighbours, and to about 0.03 electron. In our tests an imbalance of under 0.2 electron followed the gradient poorly.", "The remaining notes are on the crystal's structure and ground state.", "The crystal's relaxation moved far from the starting structure."]}, "run_times": {"this_property": ["r²SCAN+U+rVV10 single point with electric field gradients (24 atoms, 72 k-points, spin-polarised): 72 s on 16 vCPUs (Intel Xeon).", "r²SCAN+U+rVV10 single point (24 atoms, 72 k-points, spin-polarised): 2.2 min on 16 vCPUs (Intel Xeon).", "Together these used 54 vCPU-minutes."]}}